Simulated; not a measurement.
{"formula": "Y2Ni3PtSi4", "space_group": "P-4m2", "property": "Bader charges", "method": {"name": "r²SCAN, with Bader's analysis of the density", "program": "our DFT code", "known_error": "In our tests on over 100 crystals, our DFT code's and VASP's mean charges of an element differed by 0.01 e in the median, and by about 0.3 e at most, in perchlorates, where our DFT code's match a calculation with all the electrons."}, "notes": ["Sites are numbered by element in the order of the structure's list, and are given only where an element's atoms differ by 0.05 e or more.", "A Bader charge is not an oxidation state: in a salt it's usually smaller, and in an alloy it also counts how the atoms share the space.", "Our own script averages the atoms' charges, and gives any maximum of the density on a bond between two like atoms of a non-metal or metalloid to those atoms.", "Electrons between the atoms, as in an electride, count as an atom's unless the density has a maximum there.", "The values leave out spin–orbit coupling."], "caution": "The crystal's structure or ground state is in some doubt; see the notes after the results.", "values": {"mean_charges_e": {"Y": 1.74, "Ni": -0.79, "Pt": -1.75, "Si": 0.16}, "charges_of_unlike_sites_e": {"Ni1": -0.23, "Ni2": -1.06, "Si1": 0.09, "Si2": 0.1, "Si3": 0.22}, "mean_basin_volumes_Å3": {"Y": 14.2, "Ni": 14.6, "Pt": 22.6, "Si": 14.3}}, "structure": {"cell": {"a": 3.962, "c": 9.666}, "sites": [["Y", "2g", 0, 0.5, 0.259], ["Ni", "1a", 0, 0, 0], ["Ni", "2g", 0, 0.5, 0.6213], ["Pt", "1b", 0.5, 0.5, 0], ["Si", "1c", 0.5, 0.5, 0.5], ["Si", "1d", 0, 0, 0.5], ["Si", "2g", 0, 0.5, 0.8572]], "relaxed_in": "r²SCAN", "starting_structure": "a calculated one from the Alexandria database"}, "ground_state": {"method": "r²SCAN", "program": "our DFT code", "energy_above_hull_meV_per_atom": 0, "magnetic_order": "ferromagnetic", "kind_of_order_is_decided_in_this_method": false}, "notes_on_the_results": {"notes": ["The remaining notes are on the crystal's structure and ground state.", "The magnetic order is undecided, since the lowest states are too close to rank with confidence. DFT often gives a metal weak moments that the real one lacks, so this one's may not be real."]}, "run_times": {"this_property": ["Our DFT code, r²SCAN single point with Bader charges (10 atoms, 648 k-points, spin-polarised): 58 s on 16 vCPUs (AMD EPYC)."]}}